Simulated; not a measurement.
{"formula": "CsTi2OSe2", "space_group": "P4/mmm", "property": "magnetic ground state among collinear orders", "method": {"name": "r²SCAN", "program": "dft", "known_error": "On metals with no moment on V to Ni or in an f shell in our tests, it told rightly whether a magnet has a net moment or is an antiferromagnet in 4 of 7, gave moments to 7 of 18 that have no magnetic order, and made weak magnets' moments several times too large. Its competing phases and elements may have used any of our builds. Put on one zero, their energies agreed within 0.13 meV per atom in nine of ten, but about one magnetic run in fifty ended in another state."}, "notes": ["The moments are spins alone, and a site's is that within a sphere whose radius is about 0.4 of its atom's shortest bond.", "Without a U, r²SCAN can turn an insulating sulfide or selenide with moments into a metal, as r²SCAN did GaV₄S₈ in our tests, though most such metals had no gap in HSE06 either.", "r²SCAN can give a metal moments that are too large, or that the real one lacks, and can choose the wrong order."], "caution": "Some of these results are doubtful; see the notes after them.", "structure": {"cell": {"a": 4.096, "c": 8.028}, "sites": [["Cs", "1a", 0, 0, 0], ["Ti", "2e", 0, 0.5, 0.5], ["O", "1b", 0, 0, 0.5], ["Se", "2h", 0.5, 0.5, 0.2825]], "relaxed_in": "r²SCAN", "starting_structure": "a calculated one, made by putting other elements into a structure from the Materials Project or the Crystallography Open Database and relaxing it with the learned potential PET-OMat"}, "values": {"magnetic_order": "antiferromagnetic", "kind_of_order_is_decided_in_this_method": true, "net_moment_μB_per_formula_unit": 0.0, "site_moments_μB": {"Ti": [0.68, -0.68]}, "list_of_orders": [{"order": "the ground state's order (spins opposed in half of the Ti–Ti pairs at 2.90 Å, half at 4.11 Å and none at 7.99 Å)", "energy_meV_per_magnetic_atom": -30}, {"order": "spins opposed in half of the Ti–Ti pairs at 2.90 Å, half at 4.11 Å and all at 7.99 Å", "energy_meV_per_magnetic_atom": -29}, {"order": "spins opposed in half of the Ti–Ti pairs at 2.90 Å, all at 4.11 Å and none at 7.99 Å", "energy_meV_per_magnetic_atom": -7.0}, {"order": "spins opposed in half of the Ti–Ti pairs at 2.90 Å, all at 4.11 Å and all at 7.99 Å", "energy_meV_per_magnetic_atom": -5.3}, {"order": "parallel spins", "energy_meV_per_magnetic_atom": 0}]}, "ground_state": {"method": "r²SCAN", "program": "dft", "energy_above_hull_meV_per_atom": 0}, "notes_on_the_results": {"notes": ["By their coarse meshes of k-points, the list's energies can be several meV off.", "Spins are opposed in half of the Ti–Ti pairs at 2.90 Å and in half at 4.10 Å. The pairs that O bridges at over 140° are Ti–O–Ti at 4.10 Å (180°), all opposed.", "This is the lowest state found from ten collinear starts. The list's distances and energies, per Ti, are from rougher runs with fewer k-points, on the structure relaxed from parallel spins. With the two compared states relaxed and with the full k-points, this state lies 31 meV per Ti below parallel spins. The list leaves out further states, from −0.8 up."]}}